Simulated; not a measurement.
{"formula": "Sn2Se3", "space_group": "Pnma", "property": "electric field gradients and quadrupole couplings", "method": {"name": "r²SCAN+rVV10", "program": "dft", "known_error": "In our tests on 74 crystals, 83 quadrupole couplings of various elements lay typically 10% from the measured ones, and within 25% four times in five, though small ones can be far off."}, "notes": ["The gradients are for atoms at rest. Vzz is the tensor's principal value of largest size. A site's number counts its element's sites in the structure's order.", "Spin–orbit coupling is left out, which can move the gradients at and beside Sn. In our tests it moved some heavy elements' by next to nothing, and Bi's in Bi₂Se₃ by over half."], "caution": "The crystal's structure or ground state is in some doubt; see the notes after the results.", "structure": {"cell": {"a": 13.874, "b": 3.88, "c": 10.374}, "sites": [["Sn", "4c", 0.041, 0.25, 0.1549], ["Sn", "4c", 0.3463, 0.25, 0.9415], ["Se", "4c", 0.026, 0.25, 0.6835], ["Se", "4c", 0.2111, 0.25, 0.2705], ["Se", "4c", 0.3842, 0.25, 0.4943]], "relaxed_in": "r²SCAN+rVV10", "starting_structure": "a calculated one from the Alexandria database"}, "values": {"sites": {"Sn1": {"Vzz_1e21_V_per_m2": -6.43, "asymmetry": 0.08}, "Sn2": {"Vzz_1e21_V_per_m2": -12.7, "asymmetry": 0.46}, "Se1": {"Vzz_1e21_V_per_m2": -9.0, "asymmetry": 0.19, "Vzz_axis": "along a"}, "Se2": {"Vzz_1e21_V_per_m2": 12.6, "asymmetry": 0.2, "Vzz_axis": "at 26° to its shortest bond (to Sn)"}, "Se3": {"Vzz_1e21_V_per_m2": 10.9, "asymmetry": 0.32, "Vzz_axis": "at 27° to its shortest bond (to Sn)"}}}, "ground_state": {"method": "r²SCAN+rVV10", "program": "dft", "energy_above_hull_meV_per_atom": 32, "magnetic_order": "none"}, "notes_on_the_results": {"notes": ["By Löwdin's projections, Se1's p orbital along the axis of Vzz holds 1.57 electrons, and the two across it 1.46 each on average; Se2's p orbital along the axis of Vzz holds 1.36 electrons, and the two across it 1.53 each on average; Se3's p orbital along the axis of Vzz holds 1.39 electrons, and the two across it 1.54 each on average. These counts move charge from anions to cations, so they compare only between sites with like neighbours, and to about 0.03 electron. In our tests an imbalance of under 0.2 electron followed the gradient poorly.", "The remaining notes are on the crystal's structure and ground state.", "Another structure of this formula, one built by analogy with a form of Sn₂S₃, in space group Pnma too but with its atoms arranged differently, lies 26 meV per atom below the crystal.", "At its size, the gap in r²SCAN+rVV10 is typically 20 to 40% too narrow, by our tests, and can be under half the real one."]}, "run_times": {"this_property": ["r²SCAN+rVV10 single point with electric field gradients (20 atoms, 72 k-points): 21 s on 16 vCPUs (AMD EPYC).", "r²SCAN+rVV10 single point (20 atoms, 72 k-points): 29 s on 16 vCPUs (AMD EPYC).", "Together these used 13 vCPU-minutes."]}}